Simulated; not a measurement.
{"formula": "RbZnBP2O8", "space_group": "P-1", "property": "Seebeck coefficient against doping and temperature", "of": {"carriers": "electrons"}, "method": {"name": "Boltzmann equation at a constant relaxation time, on r²SCAN's bands with spin–orbit coupling", "program": "The DFT code and BoltzTraP2 26.3.1", "known_error": "In our only tests with gaps over 1 eV in r²SCAN, on three oxides and TiCoSb, whose gaps reach 2.2 eV, it fell short of all 14 measured coefficients, typically by a third."}, "notes": ["BoltzTraP2 interpolated the bands from 168 k-points that symmetry leaves distinct, and misses further points near the edges by about 2 meV.", "Each mass is that of one parabolic band with as many electrons and the same conductivity or Seebeck coefficient.", "The values without an axis are for grains of all orientations side by side. In so low a symmetry the axes are the conductivity's principal ones, which are found anew at each doping and temperature.", "While one sign of carrier conducts, the coefficient depends on how the relaxation time changes with energy, and not on its length. The second set of values has scattering in proportion to the density of states, which in doped crystals missed measurements by more, nearly always falling short, and sometimes had the wrong sign.", "The highest power factor is sought among the dopings of 10¹⁷ to 10²¹ per cm³ that give the coefficient the carriers' own sign, and leave the Fermi level within 0.5 eV of the gap.", "Doping only moves the Fermi level in the static crystal's bands, which is crude at 10²¹ per cm³. Phonon drag and polarons are left out, and whether the crystal can be so doped or so heated isn't calculated.", "The remaining notes are on the crystal's structure and ground state.", "The gap in r²SCAN is typically 20 to 30% too narrow, by our tests."], "caution": "Some of these results are doubtful; see the notes after them.", "values": {"net_doping_per_cm3": [1e+18, 1e+19, 1e+20, 1e+21], "seebeck_coefficient_microvolt_per_K": {"300 K": [-419, -228, -77, null], "600 K": [-510, -314, -136, null], "900 K": [-563, -366, -180, null]}, "seebeck_coefficient_with_scattering_by_density_of_states_microvolt_per_K": {"300 K": [-369, -183, -51, null], "600 K": [-460, -266, -97, null], "900 K": [-512, -316, -134, null]}, "seebeck_coefficient_by_axis_microvolt_per_K": {"best conducting": {"300 K": [-420, -228, -77, null], "600 K": [-511, -315, -137, null], "900 K": [-565, -368, -182, null]}, "second": {"300 K": [-419, -227, -76, null], "600 K": [-509, -313, -136, null], "900 K": [-562, -365, -179, null]}, "third": {"300 K": [-419, -227, -76, null], "600 K": [-509, -313, -135, null], "900 K": [-562, -365, -178, null]}}, "conductivity_over_relaxation_time_1e18_per_ohm_m_s": {"300 K": [0.049, 0.49, 4.7, null], "600 K": [0.048, 0.48, 4.6, null], "900 K": [0.046, 0.46, 4.5, null]}, "conductivity_over_relaxation_time_by_axis_1e18_per_ohm_m_s": {"best conducting": {"300 K": [0.052, 0.52, 5.0, null], "600 K": [0.051, 0.51, 5.0, null], "900 K": [0.05, 0.49, 4.8, null]}, "second": {"300 K": [0.051, 0.5, 4.8, null], "600 K": [0.049, 0.49, 4.7, null], "900 K": [0.047, 0.47, 4.6, null]}, "third": {"300 K": [0.045, 0.45, 4.3, null], "600 K": [0.044, 0.44, 4.2, null], "900 K": [0.042, 0.42, 4.1, null]}}, "fermi_level_above_the_conduction_band_bottom_eV": {"300 K": [-0.06, 0.01, 0.13, null], "600 K": [-0.18, -0.05, 0.12, null], "900 K": [-0.31, -0.13, 0.09, null]}, "conductivity_mass_in_electron_masses": {"300 K": [0.57, 0.57, 0.59, null], "600 K": [0.59, 0.59, 0.61, null], "900 K": [0.61, 0.61, 0.62, null]}, "seebeck_mass_in_electron_masses": {"300 K": [0.56, 0.56, 0.57, null], "600 K": [0.57, 0.57, 0.57, null], "900 K": [0.57, 0.57, 0.58, null]}, "highest_power_factor_over_relaxation_time_1e10_W_per_m_K2_s": {"300 K": 3.1, "600 K": 8.6, "900 K": 15}, "doping_at_that_power_factor_per_cm3": {"300 K": 4e+19, "600 K": 1e+20, "900 K": 2e+20}, "seebeck_coefficient_at_that_power_factor_microvolt_per_K": {"300 K": -130, "600 K": -136, "900 K": -137}, "gap_of_these_bands_eV": 5.75}, "structure": {"cell": {"a": 7.46, "b": 7.632, "c": 7.855, "alpha": 118.78, "beta": 101.7, "gamma": 103.62}, "sites": [["Rb", "2i", 0.229, 0.3367, 0.0852], ["Zn", "2i", 0.3016, 0.7058, 0.7585], ["B", "2i", 0.2016, 0.9251, 0.4314], ["P", "2i", 0.0499, 0.2211, 0.4158], ["P", "2i", 0.465, 0.8877, 0.2234], ["O", "2i", 0.0519, 0.7515, 0.4225], ["O", "2i", 0.0935, 0.818, 0.7797], ["O", "2i", 0.095, 0.0127, 0.3353], ["O", "2i", 0.2379, 0.4206, 0.5201], ["O", "2i", 0.3036, 0.8139, 0.3005], ["O", "2i", 0.3356, 0.0967, 0.6467], ["O", "2i", 0.4118, 0.6993, 0.0009], ["O", "2i", 0.4808, 0.1006, 0.2484]], "relaxed_in": "r²SCAN", "starting_structure": "a measured one from the Crystallography Open Database"}, "ground_state": {"method": "r²SCAN", "program": "dft", "energy_above_hull_meV_per_atom": 0, "magnetic_order": "none"}, "notes_on_the_results": {"notes": ["The bands have a gap of 5.75 eV, against a gap of 5.75 eV without spin–orbit coupling.", "Within 0.3 eV of their bottom, the conduction bands have minima at Γ (one valley).", "A null Seebeck coefficient at one doping is where the Fermi level would lie over 0.5 eV beyond the gap, which wasn't calculated."]}, "run_times": {"this_property": ["r²SCAN+SOC single point with band energies, 3 runs (26 atoms, 3×3×3 k-mesh): from 37 s (bands at 20 k-points) to 2.0 min (bands at 125 k-points) on 16 vCPUs (Intel Xeon), summing to 4.1 min.", "BoltzTraP2, band interpolation and Boltzmann transport (26 atoms, 14 bands, 168 irreducible k-points): 6 s on 4 vCPUs (AMD EPYC).", "BoltzTraP2, band interpolation and search for valleys (26 atoms, 14 bands, 168 irreducible k-points): 3 s on 4 vCPUs (AMD EPYC).", "Together these used 67 vCPU-minutes."]}}